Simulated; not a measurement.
{"formula": "LaBr3", "space_group": "P6_3/m", "property": "relaxed structure and ground state", "method": {"name": "B3LYP", "program": "dft", "in_general": "The crystal is relaxed with density functional theory in a plane-wave PAW code, using B3LYP, a hybrid functional that was fitted to molecules, with a fifth of exact exchange, with spin. DFT starts from a learned potential's guess (PET-MAD or PET-OMat) where that lies near the starting structure, and from the starting structure too where the guess goes far. A few collinear magnetic orders are tried wherever a moment survives, and the relaxation keeps the starting symmetry unless such an order lowers it. All this is at 0 K, for perfectly ordered crystals, without zero-point energy, spin–orbit coupling, a Hubbard U or long-range dispersion forces. Here r²SCAN relaxes each crystal first and searches its magnetic orders. B3LYP then relaxes it again on a coarser k-mesh, and its energy is corrected to the usual mesh by the change that r²SCAN shows between the two. In HSE06, where we tested it, that leaves an error of about 2 meV per atom in an insulator, and up to 20 in a metal. Where both functionals give a crystal no moments and a gap of over 0.15 eV, and r²SCAN shows that the coarser mesh displaces its structure, that is corrected in the same way."}, "structure": {"cell": {"a": 8.312, "c": 4.528}, "sites": [["La", "2c", "1/3", "2/3", 0.25], ["Br", "6h", 0.3932, 0.0898, 0.25]], "relaxed_in": "B3LYP", "starting_structure": "a measured one from the Crystallography Open Database", "before_relaxation": {"space_group": "P6_3/m", "cell": {"a": 7.965, "c": 4.512}, "sites": [["La", "2c", "1/3", "2/3", 0.25], ["Br", "6h", 0.3851, 0.0863, 0.25]]}}, "values": {"volume_Å3_per_atom": 33.87, "density_g_per_cm3": 4.64, "formation_energy_eV_per_atom": -2.273, "band_gap_eV": 4.96, "least_direct_gap_eV": 4.96, "magnetic_order": "none"}, "measured": ["Measured at an unlisted temperature: a = 7.965 Å and c = 4.512 Å (Krämer et al., Zeitschrift für anorganische und allgemeine Chemie 575, 61, 1989; COD 1540318). The relaxed volume is 9.3% larger. In the measured cell, the relaxed fractional coordinates put every atom within 0.06 Å of its measured place."], "notes_on_the_results": {"notes": ["Relaxed LaBr₃: space group P6_3/m, 8 atoms in the primitive cell, 33.87 Å³ per atom, 4.64 g/cm³", "Neighbours: La has 9 Br (6 at 3.13 and 3 at 3.30 Å) [LaBr₉ tricapped trigonal prism]. Br has 3 La (2 at 3.13 and 1 at 3.30 Å).", "Formation energy: −2.273 eV per atom, from double hcp La (space group P6_3/mmc) and solid Br₂ (space group Cmce).", "Magnetism: no moments.", "r²SCAN had relaxed the crystal to 31.84 Å³ per atom.", "Band gap (B3LYP): 4.96 eV, direct, at Γ. On this structure r²SCAN's gap is 3.36 eV, from Γ to A, and its least direct gap is 3.41 eV."]}, "run_times": {"this_calculation": ["r²SCAN single point, 4 runs (8 atoms): from 5 s (45 k-points, spin-polarised) to 13 s (200 k-points) on 4 vCPUs, summing to 30 s.", "r²SCAN relaxation (8 atoms, 45 k-points, 5 steps): 6 s on 4 vCPUs (AMD EPYC 9R45).", "B3LYP relaxation (8 atoms, 16 k-points, 6 steps): 35 s on 16 vCPUs (AMD EPYC).", "r²SCAN single point with band energies, 2 runs (8 atoms, 45 k-points): 7 s (bands at 33 k-points) and 38 s (bands at 57 k-points) on 4 vCPUs (Intel Xeon).", "B3LYP single point with band energies (8 atoms, 36 k-points, bands at 1 k-point): 29 s on 16 vCPUs (Intel Xeon).", "Together these used 22 vCPU-minutes."]}}